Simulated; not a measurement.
{"formula": "GaAl7O12", "space_group": "R-3", "property": "electronic permittivity and Born charges", "method": {"name": "HSE06 perturbation theory, with the ions held, on the structure from r²SCAN", "program": "dft", "known_error": "In our tests of HSE06 on 19 crystals without moments, the electronic permittivity was typically 2% from the measured one, and at worst 35% too low."}, "notes": ["Those differ slightly, which adds to the error of any difference between the runs, and can by itself fail a check.", "The indices and the reflectance, at normal incidence, hold well below the gap and above the vibrations, and the polarisability is by Clausius and Mossotti's relation. A single permittivity is a mean over directions, and the single index and the reflectance follow from the mean electronic permittivity. The principal indices are listed lowest first, and the birefringence is their spread.", "Tensors have x along a and y in the plane of a and b, and a Born tensor is that of the atom at its site's listed position, with a row for each direction of the field. An element's sites are numbered in the structure's order.", "The structure's stability wasn't tested in HSE06.", "The remaining notes are on the crystal's structure and ground state.", "The gap in r²SCAN is typically 20 to 30% too narrow, by our tests."], "caution": "Some of these results are doubtful; see the notes after them.", "values": {"electronic_permittivity": 3.14, "refractive_index": 1.77, "principal_refractive_indices": [1.764, 1.775, 1.775], "birefringence": 0.01, "reflectance_below_the_gap": 0.077, "electronic_polarisability_Å3_per_formula_unit": 17.2, "electronic_permittivity_tensor": [[3.15, 0, 0], [0, 3.15, 0], [0, 0, 3.11]], "born_charges_e": [{"site": "Ga", "mean": 3.13, "tensor": [[3.13, -0.03, 0], [0.03, 3.13, 0], [0, 0, 3.12]]}, {"site": "Al1", "mean": 3.0, "tensor": [[2.98, 0.03, 0], [-0.03, 2.98, 0], [0, 0, 3.03]]}, {"site": "Al2", "mean": 3.01, "tensor": [[3.04, -0.01, -0.03], [0.05, 3.03, -0.01], [-0.03, 0.02, 2.95]]}, {"site": "Al3", "mean": 3.01, "tensor": [[3.05, 0.12, 0.06], [0.03, 2.98, -0.02], [-0.01, 0.09, 3.01]]}, {"site": "O1", "mean": -2.01, "tensor": [[-1.96, 0.07, 0.22], [0.07, -2.08, 0.17], [0.31, 0.18, -2.0]]}, {"site": "O2", "mean": -2.02, "tensor": [[-1.98, 0.12, 0.27], [0.12, -2.07, 0.08], [0.34, 0.16, -2.01]]}, {"site": "O3", "mean": -2.02, "tensor": [[-1.95, -0.09, -0.24], [-0.08, -2.09, 0.15], [-0.33, 0.21, -2.0]]}, {"site": "O4", "mean": -2.02, "tensor": [[-2.1, 0.03, 0.02], [0.04, -1.95, -0.3], [0.03, -0.39, -2.0]]}]}, "structure": {"cell": {"a": 9.575, "c": 13.056}, "sites": [["Ga", "6c", 0, 0, 0.1435], ["Al", "6c", 0, 0, 0.3511], ["Al", "18f", 0.0017, 0.5011, 0.1475], ["Al", "18f", 0.0024, 0.5004, 0.3514], ["O", "18f", 0.0005, 0.347, 0.7513], ["O", "18f", 0.0025, 0.1565, 0.2523], ["O", "18f", 0.0138, 0.179, 0.5833], ["O", "18f", 0.0139, 0.8276, 0.0815]], "relaxed_in": "r²SCAN", "starting_structure": "an ordered model of a disordered alloy, made by putting other elements into a structure from the Materials Project or the Crystallography Open Database and relaxing it with the learned potential PET-OMat"}, "ground_state": {"method": "r²SCAN", "program": "dft", "energy_above_hull_meV_per_atom": 8, "magnetic_order": "none"}, "notes_on_the_results": {"notes": ["The field's k-mesh was a little too coarse. So HSE06's response is corrected by two thirds of the change that r²SCAN shows from that mesh to a converged one, since HSE06's electronic permittivity changed by about that share in our tests. Uncorrected, the mean electronic permittivity is 3.13."]}, "run_times": {"this_property": ["HSE06 single point (40 atoms, 2×2×2 k-mesh): 10 s on 16 vCPUs (AMD EPYC).", "HSE06 DFPT permittivity and Born charges with their ground state (40 atoms, 2×2×2 k-mesh): 7.6 min on 16 vCPUs (AMD EPYC).", "r²SCAN DFPT permittivity and Born charges with their ground state (40 atoms, 2×2×2 k-mesh): 45 s on 16 vCPUs (AMD EPYC).", "r²SCAN DFPT permittivity and Born charges with their ground state (40 atoms, 32 k-points, 32-point k-mesh for the density and further k-points of its own for the field's response): 16 s on 16 vCPUs (AMD EPYC).", "Together these used 2.3 vCPU-hours."]}}